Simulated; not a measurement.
{"formula": "LiVO(PO4)", "space_group": "Pnma", "property": "lattice thermal conductivity", "of": {"temperature_K": 600}, "method": {"name": "the phonons' Boltzmann equation with three-phonon, four-phonon and isotope scattering but none by spins, and wave-like tunnelling between branches, on forces from r²SCAN+U", "program": "The DFT code, phono3py 4.13 and FourPhonon 1.3, with our own scripts for the force constants", "known_error": "In our test of r²SCAN near 300 K on 7 crystals with such strongly damped phonons, it was typically a factor of 1.4 from the measured value, and mostly too low. None of those was a metal or a magnet, or held hydrogen."}, "notes": ["The crystal is taken as perfectly ordered, and any mixing of its elements on one kind of site, as in a solid solution, would usually lower the conductivity, and greatly if their masses differ widely.", "The conductivity is a mean over directions, for the perfect lattice as it is at 0 K, whether or not that survives to this temperature.", "The force constants were fitted to the forces in 46 randomly displaced supercells, with Born charges found by perturbation theory with PBEsol+U, on the crystal as relaxed in that, with a U of 2.4 eV on V.", "The forces are those of the antiferromagnetic state that was calculated, at 0 K. Heat that the spins carry is left out, and so is their scattering of phonons. That scattering would lower the lattice's part, above all where the spins are disordered. In our test at 300 K, MnF₂, MnO and MnTe, and NiO and Fe₂O₃ with a U, came out at 0.7 to 1.4 times their measured conductivities, but Cr₂O₃ at 3.4 times.", "The strongest bonds set the cubic forces' share, which says little of a loosely held atom.", "The carriers' medians are weighted by the heat that each mode carries, and that of the free path needn't be the product of the other two. These medians follow whichever modes still carry the heat, so more scattering can raise them.", "Branches are counted from the lowest at each wavevector.", "The phonons' mesh has 175 wavevectors, and a listed mode's share of the heat is that of all its equivalent wavevectors together. The modes nearest Γ also stand for the longer waves that the mesh misses, so their shares, and those of the lowest frequencies, depend on the mesh. The four-phonon rates are sampled at random, so the lifetime and share of a mode that is scattered mostly that way can be far off.", "Tunnelling between branches is in the conductivity, and is left out of the shares of the heat and of the medians.", "An element's sites are numbered in the order in which the structure lists them.", "The heat capacity and the diffusivity too are the vibrations' alone.", "Wavevectors q are in the reciprocal axes of the conventional cell.", "The remaining notes are on the crystal's structure and ground state.", "r²SCAN+U can choose the wrong magnetic order, or give one to a crystal that really has none.", "A U can give moments to a compound with one d electron that really has none, as it does the metal SrVO₃, and VO₂, whose ions really pair."], "caution": "Some of these results are doubtful; see the notes after them.", "structure": {"cell": {"a": 7.374, "b": 6.297, "c": 7.215}, "sites": [["Li", "4a", 0, 0, 0], ["V", "4c", 0.1716, 0.25, 0.2792], ["P", "4c", 0.3744, 0.25, 0.8742], ["O", "4c", 0.0467, 0.25, 0.5097], ["O", "4c", 0.2035, 0.25, -0.0012], ["O", "4c", 0.3864, 0.25, 0.3413], ["O", "8d", 0.1286, 0.5555, 0.245]], "relaxed_in": "r²SCAN+U (U = 1 eV on V)", "starting_structure": "a calculated one from the Materials Project"}, "values": {"conductivity_W_per_m_K": 2.3, "conductivity_by_axis_W_per_m_K": {"a": 1.8, "b": 2.9, "c": 2.1}, "isotopically_pure_conductivity_W_per_m_K": 2.3, "conductivity_in_100_nm_grains_W_per_m_K": 2.1, "conductivity_by_axis_within_one_100_nm_grain_W_per_m_K": {"a": 1.8, "b": 2.7, "c": 2.0}, "frequency_below_which_heat_is_carried_in_100_nm_grains_cm-1": {"50%": 96, "90%": 843}, "percent_of_heat_by_the_lowest_three_branches_in_100_nm_grains": 57, "lattice_thermal_diffusivity_mm2_per_s": 0.66, "isochoric_heat_capacity_MJ_per_m3_K": 3.45, "heat_carriers": {"median_free_path_nm": 4.3, "median_speed_km_per_s": 3.7, "median_lifetime_ps": 1.3, "percent_of_heat_capacity_that_carries_half_the_heat": 0.93}, "frequency_below_which_heat_is_carried_cm-1": {"50%": 90, "90%": 834}, "percent_of_heat_by_frequency_cm-1": {"0 to 100": 56, "100 to 200": 19, "200 to 300": 4, "300 to 400": 5, "400 to 500": 3, "500 to 600": 1, "600 to 700": 1, "700 to 800": 0, "800 to 900": 5, "over 900": 5}, "percent_of_heat_by_branch": {"1": 19, "2": 24, "3": 18, "4": 2, "5": 2, "6": 2, "7 to 96": 33}, "modes_that_carry_the_most_heat": [{"branch": 3, "at": "q = (0, 1/7, 0)", "equivalent_wavevectors": 2, "frequency_cm-1": 69, "speed_km_per_s": 8.6, "lifetime_ps": 4.5, "percent_of_heat": 5.0}, {"branch": 2, "at": "q = (0, 0, 1/5)", "equivalent_wavevectors": 2, "frequency_cm-1": 43, "speed_km_per_s": 4.5, "lifetime_ps": 6.7, "percent_of_heat": 2.8}, {"branch": 2, "at": "q = (0, 1/7, 0)", "equivalent_wavevectors": 2, "frequency_cm-1": 34, "speed_km_per_s": 4.6, "lifetime_ps": 8.3, "percent_of_heat": 2.7}, {"branch": 3, "at": "q = (1/5, 1/7, 0)", "equivalent_wavevectors": 4, "frequency_cm-1": 85, "speed_km_per_s": 7.2, "lifetime_ps": 1.6, "percent_of_heat": 2.6}, {"branch": 3, "at": "q = (0, 1/7, 1/5)", "equivalent_wavevectors": 4, "frequency_cm-1": 93, "speed_km_per_s": 7.0, "lifetime_ps": 1.7, "percent_of_heat": 2.6}, {"branch": 2, "at": "q = (1/5, 1/7, 1/5)", "equivalent_wavevectors": 8, "frequency_cm-1": 71, "speed_km_per_s": 4.5, "lifetime_ps": 2.1, "percent_of_heat": 2.5}, {"branch": 2, "at": "q = (0, 1/7, 1/5)", "equivalent_wavevectors": 4, "frequency_cm-1": 56, "speed_km_per_s": 4.4, "lifetime_ps": 3.9, "percent_of_heat": 2.4}, {"branch": 3, "at": "q = (0, 0, 1/5)", "equivalent_wavevectors": 2, "frequency_cm-1": 67, "speed_km_per_s": 6.8, "lifetime_ps": 2.4, "percent_of_heat": 2.3}], "heat_capacity_weighted_anharmonic_linewidth_percent_of_frequency": 7.6, "that_linewidth_without_four_phonon_scattering_percent": 4.2, "cubic_forces_at_classical_thermal_displacements_percent_of_harmonic": 20, "four_phonon_percent_of_heat_carrying_phonons_scattering": 20, "tunnelling_percent_of_conductivity": 38}, "ground_state": {"method": "r²SCAN+U", "program": "dft", "energy_above_hull_meV_per_atom": 0, "magnetic_order": "antiferromagnetic"}, "notes_on_the_results": {"notes": ["The conductivity would be 20% higher without four-phonon scattering, and unchanged in the relaxation-time approximation.", "Our own correction for the longest sound waves, which phono3py's mesh samples poorly, gives 9% of the conductivity.", "The grains' walls are taken to scatter every phonon. The conductivity in grains includes 0.87 W/(m K) of tunnelling, which was calculated again with the walls' scattering added to the modes' widths. The values by axis within one grain include tunnelling.", "Tunnelling isn't calculated again for the mean values without four-phonon scattering and with one isotope of each element, but is held at 0.87 W/(m K).", "By the fitted force constants, the lowest optical mode at Γ is 101 cm⁻¹, with 94% of its kinetic energy on O (52% on O1 and 36% on O4); and the lowest mode of the waves that double the cell, at q = (1/2, 0, 0), is 81 cm⁻¹, moving the atoms mostly along b, with 54% of its kinetic energy on O (20% on O4 and 18% on O1), 24% on V and 19% on P. A mode can be low because its atoms are heavy, so these shares needn't show which atom is held most loosely.", "At 600 K its phonons are strongly damped. Heat then also shifts their frequencies, which is left out, and can change the value by a third or more.", "A separate calculation of its harmonic spectrum, by frozen waves, found no imaginary mode at its own wavevectors."]}, "run_times": {"this_property": ["Drawing of randomly displaced supercells: 3 s on 4 vCPUs (AMD EPYC).", "r²SCAN+U single point, 50 runs (spin-polarised): from 27 s (96 atoms, 6 k-points) to 3.1 min (160 atoms, 12 k-points) on 16 vCPUs (AMD EPYC), summing to 62 min.", "PBEsol+U single point, 2 runs (32 atoms, 36 k-points, spin-polarised): 27 to 30 s each on 4 vCPUs (AMD EPYC).", "PBEsol+U single point (32 atoms, 120 k-points, spin-polarised): 28 s on 16 vCPUs (AMD EPYC).", "PBEsol+U search for the lowest filling of the orbitals (32 atoms, 8 k-points, spin-polarised, light settings): 31 s on 4 vCPUs (AMD EPYC).", "PBEsol+U relaxation (32 atoms, 36 k-points, spin-polarised, 7 steps): 25 s on 16 vCPUs (AMD EPYC).", "PBEsol+U single point with band energies, 3 runs (32 atoms, 120 k-points, spin-polarised): from 31 s (bands at 7 k-points) to 35 s (bands at 55 k-points) on 16 vCPUs (AMD EPYC), summing to 99 s.", "PBEsol+U DFPT permittivity and Born charges with their ground state (32 atoms, 48 k-points, further k-points of its own for the field's response, spin-polarised): 78 s on 16 vCPUs (AMD EPYC).", "phono3py and FourPhonon, phonon Boltzmann transport with three-phonon scattering and randomly sampled four-phonon processes, after a fit of force constants to given forces (32 atoms, 175 three-phonon q-points): 10 min on 16 vCPUs (AMD EPYC).", "Together these used 20 vCPU-hours."]}}